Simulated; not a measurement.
{"formula": "YCuTeS", "space_group": "P2_1/c", "property": "point defect", "of": {"defect": "Mg on Cu's site"}, "method": {"name": "HSE06 supercell at one k-point, with the atoms held where r²SCAN left them after a search in PBEsol, and corrected for its size", "program": "VASP 6.6.1, with our DFT code for the band gap and the permittivities, and pydefect 0.10.1 for the correction"}, "notes": ["Charges from +1 to −1 were calculated, in a supercell of 48 atoms whose images lie 9.7 Å apart. There, at one mean-value k-point, away from Γ, VASP relaxed ten defect structures with PBEsol, and then, with r²SCAN, the best at each charge that the defect held. A relaxation stops, often at its first step in the second functional, once it is predicted to gain under 4 meV more in the first or 8 meV in the second, and that gain is counted. One that runs out of steps may have up to 50 meV left. The size correction (after Kumagai and Oba) uses a static permittivity of 20 to 37 by axis.", "Only the nearest neighbours are listed, so longer bonds may be left out.", "A shallow level's depth isn't the hybrid's own, since the model takes its mass and permittivity from the study in r²SCAN.", "The remaining notes are on the crystal's structure and ground state.", "r²SCAN puts Cu's and Ag's filled d levels too high, so such a compound's gap is typically 0.6 to 1.1 eV too narrow, and can close.", "With spin–orbit coupling a gap in r²SCAN is usually too narrow, so it needn't be nearer the real one than the gap without."], "caution": "Some of these results are doubtful; see the notes after them.", "structure": {"cell": {"a": 6.309, "b": 7.42, "c": 7.441, "beta": 92.73}, "sites": [["Y", "4e", 0.1377, 0.0227, 0.2699], ["Cu", "4e", 0.4229, 0.6543, 0.4637], ["Te", "4e", 0.3791, 0.1115, 0.7242], ["S", "4e", 0.0774, 0.7322, 0.4993]], "relaxed_in": "r²SCAN", "starting_structure": "a guess, made by putting other elements into another crystal's structure, and relaxing or resizing it with learned potentials"}, "values": {"host_band_gap_eV": 1.13, "stable_charges": [1, 0], "transition_levels": [{"charges": "+1/0", "above_valence_band_eV": 1.13, "below_conduction_band_eV": 0.0, "kind": "shallow donor"}]}, "ground_state": {"method": "r²SCAN", "program": "our DFT code", "energy_above_hull_meV_per_atom": 35, "magnetic_order": "none"}, "notes_on_the_results": {"notes": ["VASP then ran HSE06 on two of the defect's structures and on the perfect cell, with the atoms held. Those are the states that were stable in r²SCAN or might become so, and the hybrid hasn't tested any other charge. The valence-band top is the perfect cell's highest level, moved by r²SCAN's step from its k-point to the true top, and the gap of 1.1 eV is HSE06's by our DFT code. These values leave out spin–orbit coupling, which narrows the ground state's gap by 0.10 eV.", "As the Fermi level rises through the gap, the defect's charge goes from +1 to 0. (+1/0) is shallow: no deeper state of its electron was found, and a hydrogen-like model with a calculated band mass of 0.45 free-electron masses binds it by under 0.01 eV. No negative state was found to be stable in the gap.", "Counting from the valence-band top, the study from r²SCAN's energies, in the same gap, has (+1/0) shallow, under 0.01 eV from the conduction-band bottom by a hydrogen-like model.", "At a charge of +1, it has 1 S at 2.35 Å, 3 Te at 2.61 to 2.80 Å and 1 Cu at 2.74 Å, where Cu had 1 S at 2.28 Å, 1 Cu at 2.54 Å and 3 Te at 2.59 to 2.66 Å.", "In HSE06 some of the charge is in a band at a charge of 0, so that state is left out.", "At a charge of −1 the extra electrons spread widely from each of the search's usual starting structures that settled in PBEsol, whose conduction band lies too low. So four distorted starting structures were relaxed again at a k-point where that band lies 0.26 eV higher. None gave a settled structure with those electrons localised in the gap. A DX centre isn't ruled out.", "These further numbers aren't settled. A state at a charge of 0 isn't counted, since some of the charge is in a band. If it is counted, then by HSE06's own states, at +1 and 0, (+1/0) lies 0.21 eV inside the conduction band. The energy of so spread an electron depends on the cell. At its one k-point, the perfect crystal's lowest empty level lies 0.44 eV above the conduction-band bottom, and the electron gains up to 0.13 eV by exchange with itself."], "on_the_method": {"known_error": "Twenty donors' levels were 0.13 eV from measured ones on average, but the eight deeper than 0.1 eV were 0.3 off and the worst 1.2."}}, "run_times": {"this_property": ["Our DFT code, r²SCAN single point (16 atoms, 36 k-points): 15 s on 4 vCPUs (Intel Xeon).", "Our DFT code, HSE06 single point with band energies (16 atoms, 54 k-points, bands at 1 k-point): 4.4 min on 16 vCPUs (AMD EPYC).", "Our DFT code, HSE06 single point (16 atoms, 54 k-points): 3.6 min on 16 vCPUs (AMD EPYC).", "Our DFT code, r²SCAN single point with band energies (16 atoms, 54 k-points, bands at 4 k-points): 19 s on 4 vCPUs (Intel Xeon).", "Our DFT code, r²SCAN DFPT Γ-point phonons, permittivity and Born charges with their ground state (16 atoms, 108 k-points, 441-point k-mesh for the density and further k-points of its own for the field's response): 6.4 min on 16 vCPUs (AMD EPYC).", "pydefect, finite-size charge corrections, 10 runs: 2 to 3 s each on 4 vCPUs, summing to 21 s.", "Its runs, timed or not, include those on the perfect crystal, and the semilocal search for the defect's structures."]}}